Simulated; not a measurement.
{"formula": "CaNiRh", "space_group": "Imma", "property": "orbital make-up of the electronic states", "method": {"name": "r²SCAN, with Löwdin's projections of the states", "program": "our DFT code", "known_error": "In our tests on 61 crystals, our DFT code and VASP agreed within 0.05 eV on a centre and 1 point on a share nine times in ten, but another choice of orbitals often changes a share by 10 to 60% of itself, and typically moves a centre by 0.1 eV, or by 0.3 for an early metal's d and 0.7 for a metal's p."}, "notes": ["Our DFT code projects the states on free atoms' orbitals, made orthogonal by Löwdin's method, and our own script averages over energy, so counts and shares are approximate.", "A shell's centre is the mean energy of the middle 80% of its filled states, over all its element's atoms, and its marks are the means around their 10% and 90% points. Its count includes its share of the bonds, so a formally empty shell has one too.", "Energies are from the Fermi level, and states are counted down to −12 eV. A shell may have gaps between its marks, so its centre is a mean and needn't be a level. Weight in a distant band can pull a mark far out, and the centre too.", "Densities of states are of both spins, and are converged to about 5%, except beside narrow peaks and in dips. Those at the Fermi level are averaged over about 0.1 eV, so beside a steep edge they take in its tail.", "The rest of the states lies in shells that aren't named, such as most elements' outer s, or in no orbital, as between the atoms. Most metals' empty p shells aren't projected on, so their neighbours' counts and shares take in part of that weight.", "The empty d shell of Ca is projected on for the shares, and not for the counts.", "The d shell of Ca is wide enough to take in part of the neighbours' states, so its weight at the Fermi level can be too high."], "caution": "The crystal's structure or ground state is in some doubt; see the notes after the results.", "structure": {"cell": {"a": 5.048, "b": 5.333, "c": 7.254}, "sites": [["Ca", "4e", 0, 0.25, 0.6239], ["Ni", "4c", 0.25, 0.25, 0.25], ["Rh", "4a", 0, 0, 0]], "relaxed_in": "r²SCAN", "starting_structure": "a calculated one, made by putting other elements into a structure from the Materials Project or the Crystallography Open Database and relaxing it with the learned potential PET-OMat"}, "values": {"filled_shells": {"Ni 3d": {"electrons_per_atom": 8.9, "centre_eV": -1.59, "lower_mark_eV": -3.0, "upper_mark_eV": -0.6}, "Rh 4d": {"electrons_per_atom": 8.6, "centre_eV": -2.22, "lower_mark_eV": -3.8, "upper_mark_eV": -0.6}}, "states_at_the_fermi_level_per_eV_per_atom": 0.6, "mean_states_per_eV_per_atom_in_ranges_from_the_fermi_level": {"−1.5 to 0 eV": 1.73, "−0.3 to 0 eV": 0.87, "0 to 0.3 eV": 0.52, "0 to 1.5 eV": 0.49}, "shares_at_the_fermi_level_percent": {"Ni 3d": 43, "Rh 4d": 43, "Ca 3d": 6, "the rest": 8}, "states_at_the_fermi_level_per_eV_per_atom_of_its_element": {"Ca 3d": 0.1, "Ni 3d": 0.77, "Rh 4d": 0.77}}, "ground_state": {"method": "r²SCAN", "program": "our DFT code", "energy_above_hull_meV_per_atom": 12, "magnetic_order": "antiferromagnetic", "kind_of_order_is_decided_in_this_method": false}, "notes_on_the_results": {"notes": ["Within 1.5 eV of the Fermi level the density of states, per eV and atom and averaged over about 0.1 eV, is highest (2.76) at −0.75 eV. Within 1.5 eV of the Fermi level it is lowest (0.28) at +1.25 eV.", "The remaining notes are on the crystal's structure and ground state.", "The crystal lies 12 meV per atom above another structure of this formula, one from our own calculations in space group P4_122.", "The magnetic order is undecided, since the lowest states are too close to rank with confidence. Only some starts reach its moments, and DFT often gives such a metal moments that the real one lacks, so this one's may not be real."]}, "run_times": {"this_property": ["Our DFT code, r²SCAN single point with density of states, 2 runs (12 atoms, 256 k-points, 1,800-point k-mesh for the density of states, spin-polarised): 79 to 85 s each on 16 vCPUs (AMD EPYC).", "Of these, the runs added for the analysis of the shells (methods run: r²SCAN) used 21 vCPU-minutes.", "Of these, the runs added for the analysis of the Fermi level (methods run: r²SCAN) used 23 vCPU-minutes.", "A calculation may also rest on runs that weren't added for it."]}}